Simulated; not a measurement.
{"formula": "Cu3VSe4", "space_group": "P-43m", "property": "point defect", "of": {"defect": "interstitial H"}, "method": {"name": "DD-RSH-CAM supercell at one k-point, with the atoms held where r²SCAN left them after a search in PBEsol, and corrected for its size", "program": "VASP 6.6.1, with our DFT code for the band gap and the permittivities, and pydefect 0.10.1 for the correction", "known_error": "This sort of defect wasn't checked systematically, but donors' levels deeper than 0.1 eV were 0.4 eV from measured ones on average, and anion vacancies' 0.2 eV."}, "notes": ["Charges from +1 to −1 were calculated, in a supercell of 48 atoms whose images lie 9.7 Å apart. There, at one mean-value k-point, away from Γ, VASP relaxed ten defect structures with PBEsol, and then, with r²SCAN, the best at each charge that the defect held. A relaxation stops, often at its first step in the second functional, once it is predicted to gain under 4 meV more in the first or 8 meV in the second, and that gain is counted. One that runs out of steps may have up to 50 meV left. The size correction (after Kumagai and Oba) uses a static permittivity of 8.1.", "The remaining notes are on the crystal's structure and ground state.", "r²SCAN puts Cu's and Ag's filled d levels too high, so such a compound's gap is typically 0.6 to 1.1 eV too narrow, and can close."], "caution": "Some of these results are doubtful; see the notes after them.", "values": {"host_band_gap_eV": 2.15, "stable_charges": [0], "further_charges_may_be_stable": true, "transition_levels": []}, "structure": {"cell": {"a": 5.582}, "sites": [["Cu", "3c", 0, 0.5, 0.5], ["V", "1b", 0.5, 0.5, 0.5], ["Se", "4e", 0.2573, 0.2573, 0.2573]], "relaxed_in": "r²SCAN", "starting_structure": "a calculated one from the Materials Project"}, "ground_state": {"method": "r²SCAN", "program": "our DFT code", "energy_above_hull_meV_per_atom": 0, "magnetic_order": "none"}, "notes_on_the_results": {"notes": ["VASP then ran DD-RSH-CAM on three of the defect's structures and on the perfect cell, with the atoms held. Those are the states that were stable in r²SCAN or might become so, and the hybrid hasn't tested any other charge. The valence-band top is the perfect cell's highest level, moved by r²SCAN's step from its k-point to the true top, and the gap of 2.1 eV is DD-RSH-CAM's by our DFT code. DD-RSH-CAM's share of exact exchange falls from 100% at short range to 13% at long range, which is the inverse of the crystal's electronic permittivity, and is half way between at 0.4 Å. Where a band edge is made of d levels whose shell isn't full, DD-RSH-CAM's gap can be far too wide: by 1 to 3 eV in the monoxides from MnO to NiO (Liu et al., 2020, J. Phys.: Condens. Matter 32, 015502). In our tests it is 0.7 eV too wide in TiO₂, whose shell is empty, and in LiCoO₂, whose cobalt has no moment, it is 6.5 eV where HSE06 gives 4.2. In our tests DD-RSH-CAM gives Cu₂O its measured gap, but makes those of CuCl, CuBr and CuI 0.5 to 0.8 eV too wide.", "The defect is neutral at every Fermi level, with no level found in the gap. No positive state was found to be stable in the gap (though the crossing (+1/0) lies only 0.09 eV inside the valence band). No negative state was found to be stable in the gap (though the crossing (0/−1) lies only 0.39 eV inside the conduction band).", "Counting from the valence-band top, the study from r²SCAN's energies, in HSE06's gap of 1.7 eV, has (+1/0) at 0.76 eV; (0/−1) at 1.31 eV. That puts (+1/0) 0.97 eV and (0/−1) 0.42 eV below HSE06's conduction-band bottom.", "At a charge of 0, with one unpaired electron and 62% of the atoms' spin on one V, it has 1 Se at 1.58 Å and 1 Cu at 1.72 Å.", "At a charge of 0, DD-RSH-CAM leaves a force of 1.4 eV/Å, net of any in the perfect cell, on an atom, so that state might gain up to some tenths of an eV by relaxing.", "In our runs such a defect very seldom keeps an odd electron at every Fermi level, so another stable charge and its level may well have been missed. Only its likeliest places were calculated, so a lower one may have been missed. Only the nearest neighbours are listed, so longer bonds may be left out."]}, "run_times": {"this_property": ["Our DFT code, r²SCAN DFPT permittivity and Born charges with their ground state (8 atoms, 128 k-points, further k-points of its own for the field's response): 27 s on 4 vCPUs (AMD EPYC).", "Our DFT code, RPA@r²SCAN dielectric matrix at one q-point with its ground state (8 atoms, 4 k-points, 726 empty bands, 150 eV screening cutoff): 8 s on 16 vCPUs (AMD EPYC).", "Our DFT code, DD-RSH-CAM single point (8 atoms, 5×5×5 k-mesh): 48 s on 16 vCPUs (AMD EPYC).", "Our DFT code, DD-RSH-CAM's screened stand-in single point with band energies (8 atoms, 5×5×5 k-mesh, bands at 4 k-points): 2.2 min on 16 vCPUs (AMD EPYC).", "Our DFT code, r²SCAN single point (8 atoms, 54 k-points): 7 s on 4 vCPUs (AMD EPYC).", "Our DFT code, HSE06 single point with band energies (8 atoms, 5×5×5 k-mesh, bands at 4 k-points): 63 s on 16 vCPUs (AMD EPYC).", "Our DFT code, r²SCAN single point with band energies (8 atoms, 108 k-points, bands at 4 k-points): 13 s on 4 vCPUs (Intel Xeon).", "Our DFT code, r²SCAN DFPT Γ-point phonons, permittivity and Born charges with their ground state (8 atoms, 128 k-points, further k-points of its own for the field's response): 59 s on 4 vCPUs (AMD EPYC 9R45).", "pydefect, finite-size charge corrections, 12 runs: 2 to 4 s each on 4 vCPUs, summing to 36 s.", "Its runs, timed or not, include those on the perfect crystal, and the semilocal search for the defect's structures."]}}